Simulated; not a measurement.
{"formula": "Zr5Ti", "space_group": "P-62m", "property": "orbital make-up of the electronic states", "method": {"name": "r²SCAN, with Löwdin's projections of the states", "program": "our DFT code", "known_error": "In our tests on 61 crystals, our DFT code and VASP agreed within 0.05 eV on a centre and 1 point on a share nine times in ten, but another choice of orbitals often changes a share by 10 to 60% of itself, and typically moves a centre by 0.1 eV, or by 0.3 for an early metal's d and 0.7 for a metal's p."}, "notes": ["Our DFT code projects the states on free atoms' orbitals, made orthogonal by Löwdin's method, and our own script averages over energy, so counts and shares are approximate.", "A shell's centre is the mean energy of the middle 80% of its filled states, over all its element's atoms, and its marks are the means around their 10% and 90% points. Its count includes its share of the bonds, so a formally empty shell has one too.", "Energies are from the Fermi level, and states are counted down to −17 eV. A shell may have gaps between its marks, so its centre is a mean and needn't be a level. Weight in a distant band can pull a mark far out, and the centre too.", "Densities of states are of both spins, and are converged to about 5%, except beside narrow peaks and in dips. Those at the Fermi level are averaged over about 0.1 eV, so beside a steep edge they take in its tail.", "The rest of the states lies in shells that aren't named, such as most elements' outer s, or in no orbital, as between the atoms. Most metals' empty p shells aren't projected on, so their neighbours' counts and shares take in part of that weight."], "structure": {"cell": {"a": 5.546, "c": 5.056}, "sites": [["Zr", "2c", "1/3", "2/3", 0], ["Zr", "3g", 0.3184, 0, 0.5], ["Ti", "1a", 0, 0, 0]], "relaxed_in": "r²SCAN", "starting_structure": "a calculated one from the Alexandria database"}, "values": {"filled_shells": {"Zr 4d": {"electrons_per_atom": 3.1, "centre_eV": -1.56, "lower_mark_eV": -2.8, "upper_mark_eV": -0.5}, "Ti 3d": {"electrons_per_atom": 2.7, "centre_eV": -1.22, "lower_mark_eV": -2.5, "upper_mark_eV": -0.3}}, "states_at_the_fermi_level_per_eV_per_atom": 0.61, "mean_states_per_eV_per_atom_in_ranges_from_the_fermi_level": {"−1.5 to 0 eV": 1.18, "−0.3 to 0 eV": 0.73, "0 to 0.3 eV": 1.07, "0 to 1.5 eV": 1.68}, "shares_at_the_fermi_level_percent": {"Zr 4d": 72, "Ti 3d": 19, "the rest": 10}, "states_at_the_fermi_level_per_eV_per_atom_of_its_element": {"Zr 4d": 0.52, "Ti 3d": 0.68}}, "ground_state": {"method": "r²SCAN", "program": "our DFT code", "energy_above_hull_meV_per_atom": 37, "magnetic_order": "none"}, "notes_on_the_results": {"notes": ["Within 1.5 eV of the Fermi level the density of states, per eV and atom and averaged over about 0.1 eV, is highest (2.04) at +1.00 eV. Within 1.5 eV of the Fermi level it is lowest (0.61) at −0.05 eV."]}, "run_times": {"this_property": ["Our DFT code, r²SCAN single point with density of states (6 atoms, 448 k-points, 2,548-point k-mesh for the density of states): 98 s on 4 vCPUs (Intel Xeon)."]}}